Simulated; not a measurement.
{"formula": "Li2Pt(IO3)6", "space_group": "P3", "property": "point defect", "of": {"defect": "Eu on Pt's site"}, "method": {"name": "r²SCAN supercell at one k-point, searched from several starting structures in PBEsol, corrected for its size, and set against HSE06's band edges", "program": "VASP 6.6.1, with our DFT code for the band edges and the permittivity, and pydefect 0.10.1 for the correction", "known_error": "Levels of a 4f shell weren't checked against measurement, but in r²SCAN Eu's lay 1.1 and 2.9 eV nearer the valence band, in two crystals, than an empirical model of spectra puts them; formation energies were 0.5 eV off for Schottky and Frenkel pairs, nearly all in halides, and a like calculation of neutral oxygen vacancies was 0.8 eV off."}, "notes": ["Charges from +1 to −3 were calculated, in a supercell of 81 atoms whose images lie 10.7 Å apart. There, at one mean-value k-point, away from Γ, VASP relaxed 20 defect structures with PBEsol, and then, with r²SCAN, the best at each charge that the defect held. A relaxation stops, often at its first step in the second functional, once it is predicted to gain under 4 meV more in the first or 8 meV in the second, and that gain is counted. One that runs out of steps may have up to 50 meV left. The size correction (after Kumagai and Oba) uses a static permittivity of 7.0 to 9.1 by axis.", "The band edges are HSE06's, by our DFT code, 3.5 eV apart. Aligned by the mean electrostatic potential, HSE06's valence-band top lies 0.78 eV below r²SCAN's, and its conduction-band bottom 0.40 eV above r²SCAN's, whose gap is 2.35 eV with the supercell's settings. These values leave out spin–orbit coupling, which narrows the ground state's gap by 0.04 eV. Unless it is said below, a deep level stays put while those edges move, so its depth changes by that edge's shift.", "Each charge's spin was set by Hund's rule. Only the nearest neighbours are listed, so longer bonds may be left out.", "The remaining notes are on the crystal's structure and ground state.", "In our tests on compounds of Rh, Ir, Pd, Pt or Au with oxygen or a halogen, the gap in r²SCAN was typically 30 to 50% narrower than HSE06's, which may itself be too wide."], "caution": "Some of these results are doubtful; see the notes after them.", "values": {"stable_charges": null, "transition_levels": null}, "structure": {"cell": {"a": 9.285, "c": 5.289}, "sites": [["Li", "1a", 0, 0, 0], ["Li", "1b", "1/3", "2/3", 0.4549], ["Pt", "1c", "2/3", "1/3", 0.553], ["I", "3d", 0.0072, 0.3612, 0.9132], ["I", "3d", 0.3048, 0.3024, 0.4236], ["O", "3d", 0.057, 0.2149, 0.7768], ["O", "3d", 0.1135, 0.5337, 0.6994], ["O", "3d", 0.1717, 0.7229, 0.2343], ["O", "3d", 0.2189, 0.1233, 0.2195], ["O", "3d", 0.463, 0.2088, 0.7655], ["O", "3d", 0.5294, 0.3875, 0.3231]], "relaxed_in": "r²SCAN", "starting_structure": "a guess, made by putting other elements into another crystal's structure, and relaxing or resizing it with learned potentials"}, "ground_state": {"method": "r²SCAN", "program": "our DFT code", "energy_above_hull_meV_per_atom": 0, "magnetic_order": "none"}, "notes_on_the_results": {"notes": ["The defect's levels aren't settled, since at a charge of −3 a run didn't finish or didn't settle.", "The study goes on without counting those runs of the defect, so none of the numbers below is settled. That leaves no calculated state at a charge of −3, though one there may be stable. It may lie far lower, so any formation energy below may be far too high, and any charge beyond those that were calculated is a guess. As the Fermi level rises through the gap, the defect's charge goes from 0 to −1. (0/−1) isn't settled: at a charge of 0, a further hole may well be held like the one before it, but this method can't show by how much. It isn't known whether the defect can turn positive.", "At a charge of −1, with six unpaired electrons and 98% of the atoms' spin on one Eu, it has 6 O at 2.27 Å, where Pt had 6 O at 2.00 Å.", "Formation energy, not settled: 1.09 eV with the Fermi level in mid-gap (2.61 eV or less at the valence-band top and −0.68 eV at the conduction-band bottom), with chemical potentials, counted from the elements at 0 K, of −9.39 eV for Eu and −1.87 eV for Pt, in equilibrium with solid PtO₂ from the Materials Project, solid LiIO₃ from the Materials Project and solid Eu(IO₃)₃ from the Materials Project. By these energies the crystal can't form from I₂ and O₂ at 1000 K and 1 bar (−1.06 eV for I and −1.10 eV for O), so the growth that needs the least of those gases is taken, whether or not it is the best. Where the energy is below zero, the defect would form until it had moved the Fermi level.", "At a charge of −3 at least one starting structure didn't settle, or rearranged the whole cell, and is left out. Where Eu has a partly filled d or f shell, its levels are less sure, since r²SCAN misplaces such a shell. At a charge of +1 a state with six unpaired electrons lay lowest in PBEsol, but had some of its charge in a band. So the one that was kept, with four unpaired electrons, may be an excited state, and that charge more stable than it seems. Spin–orbit coupling is left out, though it is strong in the f shell of Eu.", "These further numbers aren't settled. A state at a charge of −2 isn't counted, since some of the charge is in a band. If it is counted, then by r²SCAN's own states, at +1, 0, −1 and −2, (0/−1) lies 1.41 eV inside the valence band, and (−1/−2) lies 0.07 eV below the conduction-band bottom. A carrier in a wide orbital is counted from its band edge there, and moves with it from r²SCAN to HSE06. The energy of so spread an electron depends on the cell. At its one k-point, the perfect crystal's lowest empty level lies 0.01 eV above the conduction-band bottom."]}, "run_times": {"this_property": ["Our DFT code, r²SCAN single point (27 atoms, 36 k-points): 47 s on 4 vCPUs (Intel Xeon).", "Our DFT code, HSE06 single point with band energies (27 atoms, 36 k-points, bands at 4 k-points): 3.2 min on 16 vCPUs (AMD EPYC).", "Our DFT code, r²SCAN single point with band energies (27 atoms, 48 k-points, bands at 4 k-points): 47 s on 4 vCPUs (Intel Xeon).", "Our DFT code, r²SCAN DFPT Γ-point phonons, permittivity and Born charges with their ground state (27 atoms, 36 k-points, further k-points of its own for the field's response): 3.4 min on 16 vCPUs (Intel Xeon).", "pydefect, finite-size charge corrections, 19 runs: 2 to 3 s each on 4 vCPUs, summing to 43 s.", "Its runs, timed or not, include those on the perfect crystal, and any on an element, but not those behind its hull of competing phases."]}}